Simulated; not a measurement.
{"formula": "CaCoAgGe", "space_group": "P4/nmm", "property": "magnetic ground state among collinear orders", "method": {"name": "r²SCAN", "program": "dft", "known_error": "On metals of V to Ni other than oxides and halides in our tests, it told rightly whether a magnet has a net moment or is an antiferromagnet in 82 of 96, made strong magnets' net moments 14% too large on average, and gave moments to 13 of 22 that have no magnetic order. Its competing phases and elements may have used any of our builds. Put on one zero, their energies agreed within 0.13 meV per atom in nine of ten, but about one magnetic run in fifty ended in another state."}, "notes": ["The moments are spins alone, and a site's is that within a sphere whose radius is about 0.4 of its atom's shortest bond.", "r²SCAN puts the magnetic metals Cr, Fe and Co too low in energy beside many of their compounds, so one that has been made can seem unstable, most of all where that element is among its competing phases.", "Plain r²SCAN's moments in the antiferromagnetic metals that we tested were about right where the measured ones are large, but 1 to 2 μB too high where those are about 2 μB or less. Plain r²SCAN also gives moments, small or large, to many metals that have no magnetic order."], "caution": "Some of these results are doubtful; see the notes after them.", "values": {"magnetic_order": "antiferromagnetic", "kind_of_order_is_decided_in_this_method": false, "net_moment_μB_per_formula_unit": 0.0, "site_moments_μB": {"Co": [0.31, -0.31]}, "list_of_orders": [{"order": "spins opposed in all of the Co–Co pairs at 2.76 Å and half at 10.22 Å", "energy_meV_per_magnetic_atom": -0.2}, {"order": "no moments", "energy_meV_per_magnetic_atom": 0}]}, "structure": {"origin_choice": 2, "cell": {"a": 3.901, "c": 10.22}, "sites": [["Ca", "2c", 0.25, 0.25, 0.2471], ["Co", "2a", 0.75, 0.25, 0], ["Ag", "2b", 0.75, 0.25, 0.5], ["Ge", "2c", 0.25, 0.25, 0.8785]], "relaxed_in": "r²SCAN", "starting_structure": "a calculated one from the Alexandria database"}, "ground_state": {"method": "r²SCAN", "program": "dft", "energy_above_hull_meV_per_atom": 130}, "notes_on_the_results": {"notes": ["By their coarse meshes of k-points, the list's energies can be several meV off.", "The magnetic order is undecided, since the lowest states are too close to rank with confidence. The values are for one of them. Spins are opposed in all of the Co–Co pairs at 2.76 Å and in none at 3.90 Å. The spins form alternating (100) layers, 2.0 Å apart. DFT often gives a metal weak moments that the real one lacks, so this one's may not be real.", "This is the lowest state found from ten collinear starts. The list's distances and energies, per Co, are from rougher runs with fewer k-points, on the structure relaxed from parallel spins. The order that ends lowest has all at 2.76 Å and none at 10.22 Å opposed. With the full k-points, and relaxed only where that promised a gain, this state lies 0.2 meV per Co below the state without moments. Relaxing this order promised next to no gain, so its structure is the one to which the parallel start relaxed."]}}